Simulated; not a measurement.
{"material": "amorphous SiO₂/largely crystalline HfO₂ with an oxide layer of 50% Dy and 50% Mg", "family": "dipole layers between amorphous silica and largely crystalline hafnia", "design": {"dopant": "Mg", "codopant": "Dy", "share": 50}, "added_cations_1e14_per_cm2": {"Dy": 3.63, "Mg": 3.63}, "method": "Learned potentials made this structure. NEP89 quenched the two films, and PET-MAD relaxed them, and then, with every mass set to 25 u, melted the middle of the stack at 5000 K, held it at 3200 K for 4.5 ps, cooled it to 1400 K in 9 ps and then to 100 K, and relaxed it. r²SCAN in our DFT code at 500 eV (PAW, Γ point, dipole correction) then relaxed it for up to 12 steps, towards 0.12 eV/Å. Atoms tagged 0 stayed where the potentials put them, and those tagged 2 moved as one body. The undoped stacks' and crystalline oxides' values were calculated beforehand in our DFT code, with the same PAW files. A threshold shift is the vacuum step of a blank, which is the same stack with a layer of HfO₂, less this stack's. The learned potential is poor for open 4f shells, so it melted Y in place of Dy, and only the DFT relaxation tells the two apart. There Dy is trivalent, with its 4f electrons held in the core, so their levels are left out of the gap.", "check_against_measurements": "This method missed its check: for six elements, differences between mean shifts were 0.32 V off, where 0.25 was allowed and predicting no change gives 0.44. That supports a large change's direction, and not its size. The other quantities are unchecked. Measured with Dy alone, in other stacks: about −0.25 V from a 1 nm cap, of which an unknown share reached the interface (Van Elshocht et al., Journal of Vacuum Science and Technology B 27, 209, 2009).", "limits": "There is no silicon channel, gate metal or fixed charge, and the layer was put at the interface by hand. The potentials have no explicit long-range electrostatics. PET-MAD's energies favour large dipoles more than r²SCAN's do, so it probably exaggerates differences between layers. The slab's free faces can set its gap. The melt's height is fixed by an assumed volume for each oxide, which the added thickness mostly repeats.", "note": "This is one small glass. Its step scatters from glass to glass by 0.6 to 1.2 V, depending on the layer, so only the mean of many is a prediction. A state's shares are as our DFT code divides it among the atoms, and another division would give other shares.", "caution": "Some of these results are doubtful; see the notes after them.", "zero_of_the_shifts": "The blank only adds HfO₂ to HfO₂, which should shift nothing, yet its vacuum step lies 0.26 ± 0.05 V from that of the stack with no layer, for an unknown cause. So the zero of these shifts is unsure by about that much, and those from the blank were mostly more negative than the measured ones.", "threshold_shift_of_all_cells_V": {"mean": -0.388, "standard_error": 0.078, "cells": 128, "mean_from_the_stack_with_no_layer": -0.124}, "r2SCAN": {"vacuum_step_hafnia_less_silica_eV": -0.927, "slab_gap_eV": 4.146, "highest_filled_state_shares": {"Si": 0.04, "O": 0.95, "Hf": 0.0, "Mg": 0.02, "Dy": 0.0}, "lowest_empty_state_shares": {"Si": 0.0, "O": 0.45, "Hf": 0.47, "Mg": 0.0, "Dy": 0.08}, "threshold_shift_V": -0.321, "largest_force_left_eV_per_angstrom": 0.343, "dopants": {"Dy": {"effective_coordination_number": 5.91, "oxygen_bond_angstrom": 2.285, "share_of_its_oxygens_on_Si": 0.39, "share_of_its_oxygens_on_Hf": 0.7}, "Mg": {"effective_coordination_number": 4.44, "oxygen_bond_angstrom": 2.064, "share_of_its_oxygens_on_Si": 0.69, "share_of_its_oxygens_on_Hf": 0.44}}, "Si_O_Si_bridges": 39, "oxygens_on_one_Si": 18, "O_O_bonds": 0}, "structure_from_the_learned_potentials": {"cell_angstrom": [10.5, 10.5, 28.0], "elements": "Si O O O O O O Si O Si O O Si O Si Si O O O O O O O Si O Si Si Si O Si O O Si O Si O O O Si Si O O O O O O Si Si O O O O O O Si Si O O O O O Si Si O O O O Si O Si O Si Hf O O Hf O O Hf Hf Hf O O Hf O O Hf O O O O O O Hf Hf O O Hf O O O O O O O O Hf O O Hf O O Hf Hf O O Hf O O O O O O Hf O Hf O O O Hf O O O Hf Hf Hf Hf O O O O O Hf Hf Mg Dy O O Dy Mg Mg O O O Dy O Mg O O O O Dy", "tags": "111010101010111010011001010101100011111010010110000111001101001101000001211112221112221121212212111211121112221221221211222121111212212121212222111111111111111111", "positions_angstrom": [[5.222, 2.062, 15.717], [2.688, 9.811, 11.673], [4.019, 5.137, 12.776], [4.388, 4.452, 5.978], [6.178, 7.471, 14.476], [7.135, 4.186, 5.911], [1.015, 6.66, 14.337], [8.097, 5.47, 6.287], [7.514, 1.91, 12.05], [2.338, 1.19, 5.723], [6.105, 1.483, 9.687], [5.652, 2.505, 7.356], [5.867, 6.283, 8.996], [7.352, 6.2, 9.759], [0.415, 3.67, 10.55], [0.326, 8.301, 8.348], [7.516, 10.129, 14.653], [5.387, 7.601, 7.956], [7.51, 8.94, 6.889], [8.762, 0.748, 9.95], [1.227, 7.68, 11.965], [2.685, 3.723, 7.691], [7.8, 0.941, 7.48], [0.189, 7.575, 13.217], [9.202, 10.196, 5.334], [8.416, 2.126, 10.732], [0.176, 9.542, 5.665], [3.665, 0.194, 12.65], [9.549, 5.746, 5.586], [4.747, 2.007, 10.429], [9.964, 4.943, 10.063], [5.148, 8.707, 5.694], [6.307, 1.23, 8.127], [0.181, 9.492, 7.28], [1.415, 9.013, 11.033], [4.881, 3.492, 11.046], [9.473, 8.588, 9.31], [4.779, 6.071, 10.212], [8.43, 4.964, 9.427], [5.132, 10.328, 5.95], [9.868, 2.643, 11.363], [1.743, 5.409, 5.75], [5.978, 4.854, 8.192], [7.873, 9.365, 11.5], [0.517, 6.892, 7.557], [3.454, 1.88, 9.467], [5.024, 5.074, 11.504], [0.481, 6.482, 5.983], [0.49, 7.967, 5.198], [2.345, 2.781, 5.265], [3.814, 0.568, 5.405], [9.553, 1.246, 14.209], [1.544, 8.559, 9.454], [1.504, 3.839, 11.7], [2.765, 4.144, 6.12], [6.256, 7.944, 6.625], [7.951, 3.424, 9.808], [4.729, 9.814, 13.536], [8.501, 5.274, 7.862], [4.748, 0.938, 11.651], [6.557, 0.323, 5.288], [7.849, 10.387, 6.218], [8.786, 0.437, 15.4], [0.072, 9.909, 11.229], [1.267, 0.123, 5.093], [0.954, 2.775, 9.288], [5.297, 0.058, 7.576], [2.272, 2.344, 8.436], [1.971, 1.234, 7.306], [5.749, 4.013, 6.802], [7.004, 6.656, 6.007], [9.077, 9.707, 10.503], [9.883, 2.149, 22.472], [4.411, 10.489, 18.893], [7.049, 3.855, 19.206], [7.48, 6.408, 13.41], [9.326, 6.719, 15.735], [3.485, 3.898, 22.898], [2.042, 7.397, 21.377], [4.633, 5.646, 22.464], [0.26, 8.3, 16.029], [9.95, 8.057, 17.984], [4.711, 7.378, 18.942], [9.881, 5.648, 22.48], [5.883, 5.647, 20.88], [5.925, 0.396, 22.846], [0.855, 2.279, 18.563], [1.674, 4.013, 19.225], [8.733, 7.4, 22.907], [0.03, 8.912, 14.112], [8.736, 0.405, 22.906], [2.393, 1.922, 17.22], [8.734, 3.897, 22.902], [4.632, 9.144, 22.47], [8.196, 7.0, 17.477], [0.632, 9.142, 20.895], [4.493, 0.613, 15.973], [0.6, 5.727, 18.775], [9.313, 6.856, 12.82], [0.676, 3.9, 22.845], [8.113, 1.676, 16.256], [5.98, 1.866, 14.311], [0.42, 3.734, 16.977], [3.16, 9.145, 21.083], [9.758, 3.986, 14.054], [2.003, 8.891, 16.828], [5.773, 9.237, 15.329], [8.412, 2.15, 21.083], [0.676, 0.399, 22.845], [7.298, 7.399, 21.373], [5.857, 2.433, 17.159], [3.485, 7.397, 22.897], [9.884, 9.148, 22.482], [5.739, 5.526, 18.839], [8.411, 9.151, 21.096], [3.157, 5.647, 21.081], [0.096, 5.029, 15.447], [0.639, 2.148, 20.889], [4.398, 3.452, 15.344], [7.335, 0.243, 19.165], [0.631, 5.652, 20.893], [3.164, 2.146, 21.088], [5.926, 3.904, 22.845], [7.494, 2.082, 18.262], [3.485, 0.395, 22.901], [5.815, 9.068, 18.703], [1.949, 7.207, 19.202], [1.47, 0.353, 19.026], [9.224, 5.525, 18.324], [7.299, 0.4, 21.378], [7.177, 4.888, 14.576], [8.41, 5.65, 21.092], [5.925, 7.393, 22.841], [3.244, 7.181, 17.504], [7.296, 3.9, 21.373], [3.126, 0.043, 17.48], [4.632, 2.147, 22.477], [2.82, 1.435, 13.323], [5.886, 2.153, 20.894], [7.22, 7.392, 19.271], [0.675, 7.399, 22.855], [5.886, 9.143, 20.888], [2.047, 3.896, 21.372], [2.048, 0.396, 21.374], [2.778, 5.944, 14.013], [9.833, 9.913, 19.01], [9.511, 1.63, 18.52], [1.89, 4.115, 14.582], [2.768, 4.033, 16.707], [5.521, 5.48, 15.492], [6.765, 0.119, 12.598], [7.022, 8.815, 17.015], [6.571, 5.869, 17.078], [4.482, 8.797, 16.892], [7.862, 2.871, 14.055], [3.724, 6.234, 15.703], [3.612, 3.292, 13.498], [1.396, 6.146, 16.905], [3.983, 5.138, 18.093], [6.503, 5.408, 12.051], [9.742, 10.055, 16.392], [0.696, 2.457, 13.308]]}, "structure_after_r2SCAN": {"cell_angstrom": [10.5, 10.5, 28.0], "elements": "Si O O O O O O Si O Si O O Si O Si Si O O O O O O O Si O Si Si Si O Si O O Si O Si O O O Si Si O O O O O O Si Si O O O O O O Si Si O O O O O Si Si O O O O Si O Si O Si Hf O O Hf O O Hf Hf Hf O O Hf O O Hf O O O O O O Hf Hf O O Hf O O O O O O O O Hf O O Hf O O Hf Hf O O Hf O O O O O O Hf O Hf O O O Hf O O O Hf Hf Hf Hf O O O O O Hf Hf Mg Dy O O Dy Mg Mg O O O Dy O Mg O O O O Dy", "tags": "111010101010111010011001010101100011111010010110000111001101001101000001211112221112221121212212111211121112221221221211222121111212212121212222111111111111111111", "positions_angstrom": [[4.847, 1.952, 15.384], [2.583, 9.778, 11.521], [3.902, 5.253, 12.713], [4.388, 4.452, 5.978], [5.976, 7.314, 14.23], [7.135, 4.186, 5.911], [0.592, 6.609, 14.236], [8.097, 5.47, 6.287], [7.486, 1.878, 11.975], [2.338, 1.19, 5.723], [6.093, 1.536, 9.68], [5.652, 2.505, 7.356], [5.87, 6.282, 8.996], [7.352, 6.206, 9.755], [0.432, 3.655, 10.536], [0.326, 8.301, 8.348], [7.286, 9.964, 14.402], [5.387, 7.601, 7.956], [7.51, 8.94, 6.889], [8.786, 0.776, 9.872], [1.146, 7.621, 11.944], [2.685, 3.723, 7.691], [7.8, 0.941, 7.48], [-0.089, 7.545, 13.027], [9.202, 10.196, 5.334], [8.418, 2.127, 10.689], [0.176, 9.542, 5.665], [3.496, 0.167, 12.517], [9.549, 5.746, 5.586], [4.714, 1.988, 10.421], [9.986, 4.93, 10.057], [5.148, 8.707, 5.694], [6.307, 1.23, 8.127], [0.181, 9.492, 7.28], [1.319, 8.953, 10.991], [4.69, 3.445, 11.146], [9.44, 8.575, 9.242], [4.762, 6.04, 10.182], [8.444, 4.979, 9.433], [5.132, 10.328, 5.95], [9.88, 2.617, 11.316], [1.743, 5.409, 5.75], [5.978, 4.854, 8.192], [7.723, 9.41, 11.296], [0.517, 6.892, 7.557], [3.448, 1.86, 9.439], [4.964, 5.078, 11.499], [0.481, 6.482, 5.983], [0.49, 7.967, 5.198], [2.345, 2.781, 5.265], [3.814, 0.568, 5.405], [9.361, 1.126, 14.151], [1.525, 8.506, 9.434], [1.551, 3.784, 11.673], [2.765, 4.144, 6.12], [6.256, 7.944, 6.625], [7.958, 3.437, 9.788], [4.442, 9.676, 13.393], [8.501, 5.274, 7.862], [4.675, 0.844, 11.567], [6.557, 0.323, 5.288], [7.849, 10.387, 6.218], [8.515, 0.238, 15.216], [-0.035, 9.824, 11.196], [1.267, 0.123, 5.093], [0.95, 2.762, 9.27], [5.297, 0.058, 7.576], [2.272, 2.344, 8.436], [1.971, 1.234, 7.306], [5.749, 4.013, 6.802], [7.004, 6.656, 6.007], [8.999, 9.705, 10.4], [9.474, 2.018, 22.142], [4.054, 10.33, 18.599], [6.693, 3.753, 18.892], [7.458, 6.216, 13.462], [8.791, 6.701, 15.288], [3.076, 3.767, 22.568], [1.634, 7.266, 21.047], [4.225, 5.515, 22.135], [-0.047, 8.099, 15.789], [9.584, 7.722, 17.777], [4.353, 7.231, 18.66], [9.473, 5.518, 22.15], [5.474, 5.516, 20.55], [5.516, 0.265, 22.516], [0.464, 2.153, 18.19], [1.132, 3.948, 18.834], [8.325, 7.269, 22.577], [-0.263, 8.88, 13.933], [8.328, 0.274, 22.577], [2.159, 1.808, 17.038], [8.326, 3.766, 22.572], [4.223, 9.013, 22.14], [7.737, 6.817, 17.089], [0.224, 9.011, 20.565], [4.132, 0.514, 15.711], [0.113, 5.762, 18.495], [9.072, 6.885, 12.47], [0.268, 3.769, 22.515], [7.762, 1.446, 16.043], [5.699, 1.684, 14.049], [0.097, 3.248, 16.428], [2.752, 9.014, 20.753], [9.381, 4.004, 13.787], [1.664, 8.725, 16.567], [5.5, 9.07, 15.046], [8.004, 2.019, 20.753], [0.268, 0.268, 22.515], [6.89, 7.268, 21.043], [5.542, 2.373, 16.796], [3.076, 7.266, 22.567], [9.475, 9.017, 22.152], [5.316, 5.347, 18.525], [8.003, 9.02, 20.766], [2.748, 5.516, 20.752], [-0.37, 4.886, 15.353], [0.231, 2.017, 20.559], [4.016, 3.322, 14.962], [6.931, 0.09, 18.849], [0.222, 5.521, 20.563], [2.755, 2.015, 20.758], [5.517, 3.773, 22.515], [7.113, 1.939, 17.979], [3.077, 0.264, 22.571], [5.453, 8.925, 18.395], [1.574, 7.101, 18.898], [1.058, 0.199, 18.699], [8.969, 5.195, 17.436], [6.891, 0.269, 21.049], [6.9, 4.682, 14.576], [8.002, 5.519, 20.762], [5.516, 7.262, 22.511], [2.915, 7.034, 17.221], [6.888, 3.769, 21.043], [2.789, -0.086, 17.187], [4.223, 2.016, 22.148], [2.601, 1.403, 13.1], [5.477, 2.022, 20.565], [6.891, 7.185, 18.937], [0.267, 7.268, 22.525], [5.477, 9.012, 20.558], [1.638, 3.766, 21.042], [1.64, 0.265, 21.044], [2.351, 5.902, 13.747], [9.461, 9.755, 18.681], [9.117, 1.477, 18.248], [1.496, 4.127, 14.355], [2.403, 3.881, 16.381], [5.095, 5.315, 15.072], [6.631, 0.104, 12.422], [6.726, 8.674, 16.744], [6.06, 5.788, 16.766], [4.176, 8.654, 16.592], [7.59, 2.722, 14.046], [3.337, 6.135, 15.432], [3.214, 3.353, 12.966], [1.004, 5.946, 16.658], [3.548, 4.996, 17.829], [6.46, 5.261, 12.031], [9.394, 9.823, 16.256], [0.444, 2.393, 13.338]]}, "notes_on_the_results": {"known_limit": "Where our DFT code holds a lanthanide's 4f shell in the core, it uses pslibrary's PAW files with an added f projector. That projector was set by agreement with VASP, so a repeat in VASP isn't wholly independent. "}, "run_times": ["melt and quench of 2 cells with the learned potential PET-MAD, 64 runs (162 atoms): 2,444 to 7,464 s each on 4 vCPUs (AMD EPYC, Intel Xeon).", "r²SCAN relaxation in our DFT code, 128 runs (162 atoms): 111 to 1,557 s each on 16 vCPUs (AMD EPYC, Intel Xeon).", "HSE06 single point in our DFT code, 4 runs (162 atoms): 434 to 1,188 s each on 16 vCPUs (AMD EPYC, Intel Xeon)."]}